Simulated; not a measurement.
{"formula": "C19H38O7", "space_group": "P1", "property": "refractive index and optical absorption", "method": {"name": "r²SCAN+rVV10 by independent particles, moved to HSE06's gap, without excitons, local fields, phonons or spin–orbit coupling", "program": "dft", "known_error": "In our tests on three crystals of molecules or rare-gas atoms the refractive index was 6 to 9% too high, partly because their relaxed cells are denser than the measured ones."}, "notes": ["The onsets rest on HSE06's gap, which is too narrow in such crystals, and leave out excitons, which lower a real edge and so take back much of that error, or reverse it. In our two tests, that gap lay 0.3 and 0.4 eV above the measured edge of absorption.", "Coordinates of k are in the reciprocal axes of the conventional cell.", "The remaining notes are on the crystal's structure and ground state.", "In a crystal of molecules, the gap in r²SCAN+rVV10 was typically 35 to 45% narrower than by G₀W₀ in our tests."], "structure": {"cell": {"a": 5.649, "b": 7.119, "c": 12.615, "alpha": 74.35, "beta": 82.54, "gamma": 69.3}, "sites": [["C", "1a", 0, 0, 0], ["C", "1a", 0.0045, 0.9961, 0.7662], ["C", "1a", 0.0505, 0.7882, 0.6156], ["C", "1a", 0.0966, 0.3104, 0.8691], ["C", "1a", 0.0941, 0.0331, 0.0998], ["C", "1a", 0.1019, 0.7981, 0.8558], ["C", "1a", 0.2032, 0.8293, 0.9528], ["C", "1a", 0.5781, 0.3105, 0.6311], ["C", "1a", 0.6844, 0.3586, 0.7228], ["C", "1a", 0.6803, 0.3539, 0.9697], ["C", "1a", 0.6804, 0.0414, 0.5139], ["C", "1a", 0.7646, 0.3865, 0.0719], ["C", "1a", 0.7794, 0.1452, 0.5822], ["C", "1a", 0.7986, 0.1646, 0.8144], ["C", "1a", 0.8816, 0.1824, 0.1538], ["C", "1a", 0.89, 0.9538, 0.6762], ["C", "1a", 0.8957, 0.2072, 0.9124], ["C", "1a", 0.8915, 0.8325, 0.5152], ["C", "1a", 0.9779, 0.2328, 0.5137], ["H", "1a", 0.0059, 0.4634, 0.8172], ["H", "1a", 0.0798, 0.2804, 0.5635], ["H", "1a", 0.0867, 0.6311, 0.6662], ["H", "1a", 0.1177, 0.1221, 0.4722], ["H", "1a", 0.1638, 0.0501, 0.7305], ["H", "1a", 0.1646, 0.8828, 0.1588], ["H", "1a", 0.1836, 0.3335, 0.9344], ["H", "1a", 0.2357, 0.8057, 0.5894], ["H", "1a", 0.2481, 0.2217, 0.8218], ["H", "1a", 0.1685, 0.5822, 0.3174], ["H", "1a", 0.2531, 0.0918, 0.0763], ["H", "1a", 0.2516, 0.6809, 0.8221], ["H", "1a", 0.2409, 0.6862, 0.0194], ["H", "1a", 0.2875, 0.0112, 0.2867], ["H", "1a", 0.3604, 0.6625, 0.3562], ["H", "1a", 0.4206, 0.2537, 0.6655], ["H", "1a", 0.5083, 0.9874, 0.3546], ["H", "1a", 0.5185, 0.8804, 0.9749], ["H", "1a", 0.5001, 0.4521, 0.5671], ["H", "1a", 0.502, 0.2929, 0.3957], ["H", "1a", 0.5071, 0.0169, 0.5557], ["H", "1a", 0.5323, 0.4735, 0.7572], ["H", "1a", 0.5253, 0.291, 0.9936], ["H", "1a", 0.6077, 0.5044, 0.9123], ["H", "1a", 0.6025, 0.4844, 0.1122], ["H", "1a", 0.6466, 0.1009, 0.8477], ["H", "1a", 0.7275, 0.9062, 0.7163], ["H", "1a", 0.7352, 0.1122, 0.187], ["H", "1a", 0.7207, 0.7101, 0.2716], ["H", "1a", 0.827, 0.4315, 0.6868], ["H", "1a", 0.8129, 0.7104, 0.52], ["H", "1a", 0.841, 0.8137, 0.1052], ["H", "1a", 0.9029, 0.468, 0.0488], ["H", "1a", 0.8654, 0.1886, 0.3097], ["H", "1a", 0.8856, 0.37, 0.45], ["H", "1a", 0.8934, 0.499, 0.2421], ["H", "1a", 0.9464, 0.7375, 0.8854], ["H", "1a", 1.0041, 0.8464, 0.4381], ["O", "1a", 0.3325, 0.5385, 0.3505], ["O", "1a", 0.4326, 0.8698, 0.9159], ["O", "1a", 0.4381, 0.9067, 0.3234], ["O", "1a", 0.6248, 0.1508, 0.4018], ["O", "1a", 0.7905, 0.9234, 0.0381], ["O", "1a", 0.8876, 0.6377, 0.2429], ["O", "1a", 0.979, 0.2161, 0.2455]], "relaxed_in": "r²SCAN+rVV10", "starting_structure": "a measured one from the Crystallography Open Database"}, "values": {"refractive_index_at_long_wavelengths": 1.61, "electronic_permittivity": 2.59, "refractive_index_at_589_nm": 1.62, "birefringence_at_long_wavelengths": 0.01, "birefringence_at_589_nm": 0.01, "abbe_number": 73, "onset_of_direct_absorption_at_1_per_μm_eV": 6.99, "onset_above_band_gap_eV": 0.7, "onset_of_direct_absorption_at_10_per_μm_eV": 8.46, "direct_absorption_at_589_nm_per_μm": 0, "efficiency_of_an_ideal_solar_cell_0.5_μm_thick_by_direct_absorption_percent": 0.0}, "ground_state": {"method": "r²SCAN+rVV10", "program": "dft", "energy_above_hull_meV_per_atom": 84, "magnetic_order": "none"}, "notes_on_the_results": {"notes": ["Every transition is moved up by 1.19 eV, which makes the least direct gap 6.29 eV, as in HSE06. That is also its band gap.", "The transition across r²SCAN+rVV10's least direct gap, at the zone-boundary point k = (0, 0, 0.5), is weak: its Kane energy 2|p|²/m is 0.09 eV, as a mean over polarisations. No transition at that point up to 3.0 eV higher has a mean Kane energy of 1 eV.", "Direct absorption that is under 1 per μm, but can still matter in a thick piece, begins at the least direct gap of 6.29 eV.", "Some polarisation reaches 1 per μm at 6.32 eV, and at 7.33 eV all of them do, a spread of 1.02 eV. The first polarisation lies at 37° from b and the last at 26° from a, 88° apart. In between, the strongest absorption falls back to 1.1 per μm, at 6.64 eV.", "The remaining notes are on the crystal's structure and ground state.", "Its volume ends 7% smaller than in the measured structure from which it began. The calculation leaves out thermal and zero-point expansion."]}, "run_times": {"this_property": ["HSE06 single point with band energies (64 atoms, 16 k-points, bands at 4 k-points): 39 s on 16 vCPUs (AMD EPYC).", "r²SCAN+rVV10 single point with independent-particle optics (64 atoms, 40 k-points, 20-point k-mesh for the optics, 207 bands, k·p interpolation between the k-points): 48 s on 16 vCPUs (AMD EPYC).", "r²SCAN+rVV10 single point with independent-particle optics (64 atoms, 40 k-points, 1 k-point for the optics, 93 empty bands): 36 s on 16 vCPUs (AMD EPYC).", "Together these used 33 vCPU-minutes."]}}